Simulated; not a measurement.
{"material": "amorphous SiO₂/largely crystalline HfO₂ with an oxide layer of 50% Ga and 50% Ta", "family": "dipole layers between amorphous silica and largely crystalline hafnia", "design": {"dopant": "Ta", "codopant": "Ga", "share": 50}, "added_cations_1e14_per_cm2": {"Ga": 3.63, "Ta": 3.63}, "method": "Learned potentials made this structure. NEP89 quenched the two films, and PET-MAD relaxed them, and then, with every mass set to 25 u, melted the middle of the stack at 5000 K, held it at 3200 K for 4.5 ps, cooled it to 1400 K in 9 ps and then to 100 K, and relaxed it. r²SCAN at 500 eV (PAW, Γ point, dipole correction) then relaxed it for up to 12 steps, towards 0.12 eV/Å. Atoms tagged 0 stayed where the potentials put them, and those tagged 2 moved as one body. The undoped stacks' and crystalline oxides' values were calculated beforehand in the DFT code, with the same PAW files. A threshold shift is the vacuum step of a blank, which is the same stack with a layer of HfO₂, less this stack's.", "check_against_measurements": "This method missed its check: for six elements, differences between mean shifts were 0.32 V off, where 0.25 was allowed and predicting no change gives 0.44. That supports a large change's direction, and not its size. The other quantities are unchecked. No measured shift was compared for Ga.", "limits": "There is no silicon channel, gate metal or fixed charge, and the layer was put at the interface by hand. The potentials have no explicit long-range electrostatics. PET-MAD's energies favour large dipoles more than r²SCAN's do, so it probably exaggerates differences between layers. The slab's free faces can set its gap. The melt's height is fixed by an assumed volume for each oxide, which the added thickness mostly repeats.", "note": "This is one small glass. Its step scatters from glass to glass by 0.6 to 1.2 V, depending on the layer, so only the mean of many is a prediction. A state's shares are as the DFT code divides it among the atoms, and another division would give other shares.", "zero_of_the_shifts": "The blank only adds HfO₂ to HfO₂, which should shift nothing, yet its vacuum step lies 0.26 ± 0.05 V from that of the stack with no layer, for an unknown cause. So the zero of these shifts is unsure by about that much, and those from the blank were mostly more negative than the measured ones.", "threshold_shift_of_all_cells_V": {"mean": 0.022, "standard_error": 0.058, "cells": 127, "mean_from_the_stack_with_no_layer": 0.29}, "r2SCAN": {"vacuum_step_hafnia_less_silica_eV": -0.991, "slab_gap_eV": 3.815, "highest_filled_state_shares": {"O": 0.94, "Si": 0.0, "Hf": 0.01, "Ta": 0.0, "Ga": 0.04}, "lowest_empty_state_shares": {"O": 0.37, "Si": 0.02, "Hf": 0.04, "Ta": 0.48, "Ga": 0.08}, "threshold_shift_V": -0.617, "largest_force_left_eV_per_angstrom": 0.12, "dopants": {"Ga": {"effective_coordination_number": 3.59, "oxygen_bond_angstrom": 1.82, "share_of_its_oxygens_on_Si": 0.43, "share_of_its_oxygens_on_Hf": 0.57}, "Ta": {"effective_coordination_number": 4.78, "oxygen_bond_angstrom": 1.913, "share_of_its_oxygens_on_Si": 0.61, "share_of_its_oxygens_on_Hf": 0.33}}, "Si_O_Si_bridges": 39, "oxygens_on_one_Si": 18, "O_O_bonds": 0}, "structure_from_the_learned_potentials": {"cell_angstrom": [10.5, 10.5, 29.0], "elements": "O O O Si O Si O Si O O O Si Si O Si O Si O O Si O O O Si Si O O O Si Si O Si O Si O Si O Si O Si O O Si O Si O O O O Si O O O O O O O O O O Si O Si O Si O O O O O Si O Hf Hf O Hf O O O O O O Hf O Hf Hf O Hf O Hf O O O O O Hf Hf Hf O O Hf O Hf O O O O Hf Hf O O O Hf O O O Hf O O Hf O O O Hf O O O O O O Hf O Hf O O O Hf O O Hf O O Hf O Ta O O O O O Ta O Ga O O O O O Ga O O O Ga Ga O Ta O Ta", "tags": "111010011010001111101001000000111001010101100100101101010011110010001110222112122122121111221112111212121121212122121122212221212111212212121221111111111111111111111111", "positions_angstrom": [[2.301, 6.262, 9.959], [2.61, 0.119, 9.878], [5.089, 0.016, 9.892], [3.048, 6.274, 8.477], [0.448, 9.173, 14.164], [3.704, 4.766, 6.012], [3.866, 1.414, 7.522], [2.661, 1.354, 10.952], [10.127, 6.092, 16.693], [5.513, 8.206, 5.397], [5.792, 5.76, 9.88], [8.765, 9.824, 6.33], [5.03, 0.634, 8.339], [2.208, 0.648, 5.574], [10.045, 9.716, 15.371], [6.096, 3.864, 11.562], [5.634, 7.121, 9.02], [7.427, 9.969, 11.192], [8.332, 1.596, 9.93], [8.962, 6.721, 6.521], [5.069, 6.772, 14.066], [8.94, 5.704, 7.801], [10.147, 10.12, 5.486], [1.209, 7.296, 10.647], [7.987, 1.631, 8.317], [7.657, 6.452, 5.551], [0.04, 3.918, 8.958], [5.44, 9.821, 7.448], [5.764, 9.775, 5.841], [8.961, 4.293, 8.598], [0.875, 8.738, 9.91], [5.939, 9.471, 10.838], [0.348, 1.103, 9.335], [3.611, 1.467, 5.922], [2.461, 5.691, 5.409], [4.957, 8.357, 13.742], [8.666, 0.412, 7.52], [8.078, 0.922, 11.395], [1.766, 6.825, 7.656], [1.193, 10.171, 9.177], [6.324, 6.992, 7.595], [5.227, 8.964, 12.242], [9.216, 5.975, 15.377], [6.371, 1.542, 8.39], [6.106, 6.777, 5.989], [0.216, 2.47, 13.898], [8.414, 3.063, 7.668], [5.112, 5.533, 5.586], [1.583, 1.05, 12.122], [1.471, 6.856, 6.047], [6.31, 8.225, 9.917], [9.452, 0.756, 12.221], [4.819, 0.511, 5.246], [5.641, 4.353, 16.025], [8.879, 8.308, 6.926], [8.081, 4.452, 9.92], [3.632, 4.993, 7.633], [3.628, 3.132, 5.6], [10.308, 6.515, 10.872], [10.45, 2.94, 11.318], [0.172, 1.804, 12.473], [6.964, 1.625, 12.356], [1.202, 9.896, 5.992], [1.726, 8.403, 5.512], [6.895, 5.048, 10.85], [1.096, 9.805, 7.596], [4.09, 7.516, 8.676], [7.354, 10.024, 5.513], [7.596, 5.987, 11.984], [2.223, 2.691, 10.105], [0.601, 2.681, 9.85], [10.402, 6.494, 5.779], [4.093, 9.484, 23.32], [9.349, 9.479, 23.333], [5.239, 0.73, 23.754], [2.948, 9.491, 19.64], [1.731, 4.249, 20.079], [0.313, 2.478, 21.936], [9.61, 4.998, 19.184], [5.565, 5.982, 21.936], [5.235, 4.233, 23.75], [1.682, 5.919, 18.089], [4.089, 5.98, 23.32], [8.095, 2.479, 21.75], [3.936, 2.234, 16.18], [1.43, 0.73, 22.218], [7.031, 4.219, 20.087], [0.511, 7.602, 17.908], [4.288, 4.214, 19.847], [8.193, 6.146, 19.659], [0.316, 9.48, 21.937], [8.091, 5.982, 21.749], [1.618, 0.72, 20.048], [9.193, 0.352, 18.644], [4.379, 6.005, 18.03], [1.425, 7.729, 22.214], [5.679, 4.352, 18.361], [3.344, 2.328, 19.665], [4.171, 7.717, 20.028], [2.799, 0.735, 23.693], [0.532, 1.088, 18.146], [10.492, 7.725, 23.748], [2.992, 5.934, 19.644], [5.235, 7.731, 23.751], [2.962, 0.586, 16.023], [7.1, 0.765, 20.095], [8.053, 0.731, 23.711], [5.434, 7.655, 18.517], [4.09, 2.48, 23.322], [1.46, 9.603, 18.074], [2.838, 5.977, 21.731], [4.758, 2.535, 17.964], [1.426, 4.228, 22.215], [2.844, 9.491, 21.733], [4.168, 0.537, 19.737], [5.57, 9.483, 21.941], [8.197, 2.426, 19.536], [7.887, 7.005, 15.444], [2.796, 4.232, 23.689], [9.347, 2.476, 23.332], [0.31, 5.978, 21.932], [6.85, 7.854, 20.106], [8.05, 7.731, 23.706], [6.681, 4.231, 22.232], [10.492, 4.227, 23.75], [6.996, 9.027, 17.715], [2.843, 2.478, 21.732], [2.122, 2.472, 18.082], [2.796, 7.732, 23.683], [10.15, 2.532, 19.356], [8.07, 9.531, 19.548], [9.34, 7.853, 19.18], [9.344, 5.977, 23.331], [4.065, 8.949, 17.776], [8.049, 4.23, 23.706], [8.099, 9.488, 21.75], [0.619, 4.163, 18.275], [10.496, 0.728, 23.753], [1.604, 7.689, 19.945], [6.685, 0.732, 22.235], [1.727, 7.998, 16.105], [5.569, 2.481, 21.942], [6.68, 7.732, 22.232], [6.874, 6.114, 18.166], [7.524, 8.76, 15.882], [9.603, 8.687, 16.572], [7.952, 1.923, 15.333], [8.604, 4.521, 15.168], [7.407, 3.203, 17.842], [3.044, 3.914, 15.748], [4.154, 5.145, 14.785], [2.512, 6.078, 14.428], [7.318, 3.458, 15.97], [8.519, 9.879, 14.758], [0.068, 0.556, 16.064], [4.074, 1.631, 11.697], [1.739, 7.629, 12.167], [10.034, 6.457, 13.979], [9.728, 2.229, 15.368], [5.935, 9.022, 14.893], [4.33, 4.162, 13.292], [5.104, 2.009, 14.511], [2.766, 9.43, 16.584], [9.315, 6.263, 12.308], [10.439, 2.886, 16.902], [5.352, 2.529, 12.714], [3.404, 8.764, 14.123], [1.786, 7.77, 14.052]]}, "structure_after_r2SCAN": {"cell_angstrom": [10.5, 10.5, 29.0], "elements": "O O O Si O Si O Si O O O Si Si O Si O Si O O Si O O O Si Si O O O Si Si O Si O Si O Si O Si O Si O O Si O Si O O O O Si O O O O O O O O O O Si O Si O Si O O O O O Si O Hf Hf O Hf O O O O O O Hf O Hf Hf O Hf O Hf O O O O O Hf Hf Hf O O Hf O Hf O O O O Hf Hf O O O Hf O O O Hf O O Hf O O O Hf O O O O O O Hf O Hf O O O Hf O O Hf O O Hf O Ta O O O O O Ta O Ga O O O O O Ga O O O Ga Ga O Ta O Ta", "tags": "111010011010001111101001000000111001010101100100101101010011110010001110222112122122121111221112111212121121212122121122212221212111212212121221111111111111111111111111", "positions_angstrom": [[2.305, 6.288, 9.958], [2.56, 0.104, 9.923], [5.048, 0.06, 9.874], [3.048, 6.274, 8.477], [0.283, 9.551, 14.016], [3.704, 4.766, 6.012], [3.866, 1.414, 7.522], [2.626, 1.378, 10.954], [9.92, 6.437, 16.537], [5.513, 8.206, 5.397], [5.778, 5.77, 9.878], [8.765, 9.824, 6.33], [5.03, 0.634, 8.339], [2.208, 0.648, 5.574], [9.812, 10.112, 15.157], [6.227, 3.999, 11.726], [5.63, 7.133, 9.019], [7.436, 9.984, 11.152], [8.321, 1.624, 9.928], [8.962, 6.721, 6.521], [4.894, 6.996, 13.825], [8.94, 5.704, 7.801], [10.147, 10.12, 5.486], [1.174, 7.328, 10.56], [7.987, 1.631, 8.317], [7.657, 6.452, 5.551], [0.04, 3.918, 8.958], [5.44, 9.821, 7.448], [5.764, 9.775, 5.841], [8.961, 4.293, 8.598], [0.788, 8.742, 9.821], [5.929, 9.532, 10.792], [0.322, 1.11, 9.302], [3.611, 1.467, 5.922], [2.461, 5.691, 5.409], [4.746, 8.581, 13.615], [8.666, 0.412, 7.52], [8.01, 0.97, 11.392], [1.766, 6.825, 7.656], [1.165, 10.185, 9.166], [6.324, 6.992, 7.595], [5.111, 9.144, 12.143], [9.065, 6.346, 15.187], [6.371, 1.542, 8.39], [6.106, 6.777, 5.989], [0.194, 2.732, 13.787], [8.414, 3.063, 7.668], [5.112, 5.533, 5.586], [1.52, 1.123, 12.112], [1.471, 6.856, 6.047], [6.289, 8.263, 9.897], [9.362, 0.917, 12.268], [4.819, 0.511, 5.246], [5.473, 4.837, 15.753], [8.879, 8.308, 6.926], [8.076, 4.483, 9.92], [3.632, 4.993, 7.633], [3.628, 3.132, 5.6], [10.304, 6.491, 10.756], [10.43, 2.995, 11.242], [0.132, 1.924, 12.437], [6.789, 1.605, 12.262], [1.202, 9.896, 5.992], [1.726, 8.403, 5.512], [6.922, 5.134, 10.853], [1.096, 9.805, 7.596], [4.09, 7.516, 8.676], [7.354, 10.024, 5.513], [7.594, 6.204, 11.877], [2.215, 2.684, 10.05], [0.6, 2.679, 9.811], [10.402, 6.494, 5.779], [3.826, 9.986, 23.031], [9.083, 9.981, 23.043], [4.973, 1.233, 23.465], [2.695, 10.008, 19.357], [1.535, 4.685, 19.766], [0.047, 2.981, 21.646], [9.492, 5.651, 18.981], [5.298, 6.485, 21.646], [4.969, 4.736, 23.46], [1.51, 6.39, 17.837], [3.822, 6.482, 23.03], [7.829, 2.981, 21.46], [3.583, 2.554, 16.076], [1.164, 1.233, 21.928], [6.82, 4.718, 19.777], [0.279, 8.046, 17.757], [4.094, 4.734, 19.587], [7.952, 6.657, 19.389], [0.05, 9.982, 21.648], [7.824, 6.484, 21.459], [1.326, 1.21, 19.76], [8.912, 0.911, 18.432], [4.174, 6.491, 17.754], [1.159, 8.232, 21.924], [5.483, 4.847, 18.073], [3.097, 2.875, 19.399], [3.91, 8.222, 19.734], [2.533, 1.238, 23.403], [0.268, 1.574, 17.894], [10.226, 8.227, 23.458], [2.795, 6.405, 19.368], [4.969, 8.233, 23.461], [2.602, 0.952, 15.681], [6.803, 1.252, 19.818], [7.787, 1.233, 23.421], [5.18, 8.158, 18.228], [3.824, 2.982, 23.033], [1.194, 10.061, 17.809], [2.572, 6.479, 21.441], [4.543, 3.026, 17.754], [1.16, 4.731, 21.926], [2.578, 9.994, 21.443], [3.882, 1.061, 19.487], [5.304, 9.986, 21.651], [7.953, 2.874, 19.255], [7.742, 7.345, 15.202], [2.529, 4.734, 23.399], [9.081, 2.978, 23.042], [0.044, 6.48, 21.642], [6.576, 8.348, 19.824], [7.784, 8.233, 23.416], [6.414, 4.733, 21.942], [10.226, 4.73, 23.46], [6.767, 9.504, 17.462], [2.576, 2.98, 21.442], [1.934, 2.882, 17.749], [2.53, 8.235, 23.393], [9.901, 3.09, 19.076], [7.795, 10.03, 19.279], [9.073, 8.388, 18.96], [9.078, 6.479, 23.042], [3.82, 9.475, 17.502], [7.783, 4.732, 23.416], [7.833, 9.99, 21.46], [0.358, 4.684, 17.983], [10.23, 1.23, 23.463], [1.338, 8.183, 19.675], [6.418, 1.234, 21.945], [1.492, 8.317, 15.949], [5.303, 2.983, 21.652], [6.414, 8.234, 21.943], [6.669, 6.622, 17.867], [7.347, 9.094, 15.672], [9.385, 9.073, 16.363], [7.733, 2.383, 14.962], [8.484, 4.894, 14.878], [7.202, 3.671, 17.539], [2.834, 4.231, 15.495], [3.978, 5.364, 14.477], [2.358, 6.39, 14.276], [7.108, 3.893, 15.67], [8.281, 10.242, 14.54], [-0.257, 0.971, 15.877], [4.024, 1.717, 11.684], [1.607, 7.8, 12.061], [9.984, 6.836, 13.852], [9.508, 2.666, 15.119], [5.698, 9.258, 14.771], [4.118, 4.32, 13.009], [4.937, 2.311, 14.515], [2.482, 9.816, 16.3], [9.303, 6.446, 12.192], [10.194, 3.349, 16.649], [5.281, 2.652, 12.708], [3.206, 9.017, 13.984], [1.549, 8.036, 13.933]]}, "run_times": ["melt and quench of 2 cells with the learned potential PET-MAD, 64 runs (168 atoms): 1,980 to 5,431 s each on 4 vCPUs (AMD EPYC, Intel Xeon).", "r²SCAN relaxation, 128 runs (168 atoms): 87 to 1,129 s each on 16 vCPUs (AMD EPYC, Intel Xeon).", "HSE06 single point, 4 runs (168 atoms): 411 to 964 s each on 16 vCPUs (AMD EPYC, Intel Xeon)."]}